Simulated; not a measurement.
{"formula": "Ru3(CO)6Cl6·8H2O", "space_group": "P-1", "property": "refractive index and optical absorption", "method": {"name": "r²SCAN+rVV10 by independent particles, moved to HSE06's gap, without excitons, local fields, phonons or spin–orbit coupling", "program": "dft", "known_error": "In our tests on three crystals of molecules or rare-gas atoms the refractive index was 6 to 9% too high, partly because their relaxed cells are denser than the measured ones."}, "notes": ["The onsets rest on HSE06's gap, which is too narrow in such crystals, and leave out excitons, which lower a real edge and so take back much of that error, or reverse it. In our two tests, that gap lay 0.3 and 0.4 eV above the measured edge of absorption.", "Coordinates of k are in the reciprocal axes of the conventional cell."], "caution": "Some of these results are doubtful; see the notes after them.", "values": {"refractive_index_at_long_wavelengths": 1.76, "electronic_permittivity": 3.1, "refractive_index_at_589_nm": 1.81, "refractive_index_at_589_nm_by_polarisation": {"at 44° from a": 1.78, "at 29° from b": 1.8, "at 45° from c": 1.83}, "birefringence_at_long_wavelengths": 0.048, "birefringence_at_589_nm": 0.054, "abbe_number": null, "onset_of_direct_absorption_at_1_per_μm_eV": 2.46, "onset_above_band_gap_eV": 0.05, "onset_of_direct_absorption_at_10_per_μm_eV": 5.39, "direct_absorption_at_589_nm_per_μm": 0, "efficiency_of_an_ideal_solar_cell_0.5_μm_thick_by_direct_absorption_percent": 8.1}, "structure": {"cell": {"a": 6.123, "b": 6.997, "c": 14.688, "alpha": 89.56, "beta": 99.67, "gamma": 116.13}, "sites": [["Ru", "1a", 0, 0, 0], ["Ru", "2i", 0.2504, 0.3793, 0.6727], ["H", "2i", 0.057, 0.031, 0.1812], ["H", "2i", 0.0946, 0.499, 0.1227], ["H", "2i", 0.2772, 0.3492, 0.9236], ["H", "2i", 0.2295, 0.7467, 0.0172], ["H", "2i", 0.2923, 0.4041, 0.0274], ["H", "2i", 0.3298, 0.8946, 0.9351], ["H", "2i", 0.322, 0.164, 0.1608], ["H", "2i", 0.3727, 0.6594, 0.1471], ["C", "2i", 0.097, 0.7888, 0.3406], ["C", "2i", 0.2153, 0.5955, 0.6046], ["C", "2i", 0.2655, 0.24, 0.5669], ["O", "2i", 0.1703, 0.0326, 0.1413], ["O", "2i", 0.1915, 0.7235, 0.5617], ["O", "2i", 0.2405, 0.5766, 0.0952], ["O", "2i", 0.1933, 0.8319, 0.9678], ["O", "2i", 0.2938, 0.2962, 0.9849], ["O", "2i", 0.3032, 0.8978, 0.3509], ["O", "2i", 0.2825, 0.1592, 0.5034], ["Cl", "2i", 0.2721, 0.567, 0.8155], ["Cl", "2i", 0.2959, 0.1019, 0.766], ["Cl", "2i", 0.3039, 0.4199, 0.3078]], "relaxed_in": "r²SCAN+rVV10", "starting_structure": "a measured one from the Crystallography Open Database"}, "ground_state": {"method": "r²SCAN+rVV10", "program": "dft", "energy_above_hull_meV_per_atom": 42, "magnetic_order": "none"}, "notes_on_the_results": {"notes": ["Every transition is moved up by 1.48 eV, which makes the least direct gap 2.44 eV, as in HSE06. The band gap in HSE06 is 2.41 eV, and without phonons nothing is absorbed between the two.", "The transition across r²SCAN+rVV10's least direct gap, at a point near k = (−0.1, 0.29, 0.34), is forbidden or nearly so: its Kane energy 2|p|²/m is under 0.01 eV. No transition at that point up to 3.0 eV higher has a mean Kane energy of 1 eV.", "Some polarisation reaches 1 per μm at 2.44 eV, and each has done so by 2.63 eV. But they don't all reach it at once until 5.36 eV.", "Up to 9 eV, the mean ε₂, smoothed by 0.1 eV, has peaks of 1.8 at 5.7 eV, 4.3 at 7.3 eV and 4.0 at 8.8 eV.", "The mean index rises by 0.0247 from 656 to 486 nm, for an Abbe number of 32.6, which doesn't count, since the crystal absorbs at or near those wavelengths.", "Sunlight (AM1.5G) offers 7.3 mA/cm² above the band gap of 2.41 eV, of which a film 500 nm thick on a mirror, with no reflection at its front, absorbs 4.2. With only the radiative loss of a perfect absorber with that gap, a film's efficiency would be 8.1%. That is as uncertain as the absorption near the edge.", "The shift exceeds the gap that it corrects, so the strength of the absorption near the edge is uncertain.", "The remaining notes are on the crystal's structure and ground state.", "Its volume ends 6% smaller than in the measured structure from which it began. The calculation leaves out thermal and zero-point expansion.", "In our tests on crystals of molecules, so narrow a gap in r²SCAN+rVV10 was typically 25 to 40% narrower than HSE06's."]}, "run_times": {"this_property": ["HSE06 single point with band energies (45 atoms, 30 k-points, bands at 8 k-points): 41 s on 32 vCPUs (AMD EPYC).", "r²SCAN+rVV10 single point with independent-particle optics (45 atoms, 60 k-points, 30-point k-mesh for the optics, 246 bands, k·p interpolation between the k-points): 2.0 min on 16 vCPUs (Intel Xeon).", "r²SCAN+rVV10 single point with independent-particle optics (45 atoms, 60 k-points, 1 k-point for the optics, 71 empty bands): 85 s on 16 vCPUs (Intel Xeon).", "Together these used 77 vCPU-minutes."]}}